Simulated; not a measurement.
{"formula": "Zn0.75Cu0.25WO4", "space_group": "P2/c", "property": "random alloy", "of": {"alloy": "Zn1-xCuxWO4", "x": 0.25}, "method": {"name": "r²SCAN on a special quasirandom cell of 96 atoms, at 0 K and without the entropy of mixing; the gap is HSE06's without spin–orbit coupling, from that cell's highest filled level to its lowest empty one", "program": "The DFT code, and icet 4.0 for the arrangement", "known_error": "In our tests on nine magnetic oxides of copper, HSE06's gap was always wider than the measured one, by 1.4 eV on average."}, "notes": ["The gap is that of one small arrangement, whose outermost levels may lie on a few atoms, so it can differ in a larger cell.", "In our tests two codes' mixing energies differed by up to 1.3 meV per atom, which here would be 0.04 eV in the interaction parameter.", "Without a U, r²SCAN's gap in a compound with moments on an open d shell can be several times too narrow, or missing.", "r²SCAN can choose the wrong magnetic order for an end member, or give one to a crystal that really has none.", "The cell holds only 4 Cu atoms, so it is a rough stand-in for a random alloy.", "The distances are means over each shared site's 6 nearest atoms.", "The formation energy is relative to fcc Cu, hcp Zn, bcc W and O₂ molecules."], "values": {"band_gap_eV": 3.39, "mixing_energy_meV_per_atom": 5.3, "interaction_parameter_eV_per_shared_site": 0.168, "formation_energy_eV_per_atom": -2.049, "net_spin_moment_μB_per_atom": 0.0, "mean_sizes_of_spin_moments_in_atomic_spheres_μB": {"Cu": 0.7}, "density_g_per_cm3": 7.9, "volume_Å3_per_atom": 10.96, "volume_above_vegards_law_percent": -0.4, "mean_nearest_neighbour_distances_Å": {"Zn–O": 2.11, "Cu–O": 2.09}}, "structure": {"cell": {"a": 4.672, "b": 5.762, "c": 4.892, "beta": 91.3}, "sites": [[{"Zn": 0.75, "Cu": 0.25}, "2e", 0, 0.1781, 0.25], ["W", "2f", 0.5, 0.6811, 0.25], ["O", "4g", 0.2431, 0.127, 0.5915], ["O", "4g", 0.2832, 0.3943, 0.0621]], "relaxed_in": "r²SCAN", "starting_structure": "one between the relaxed ZnWO4 and CuWO4, both begun in the structure of ZnWO4, which is a measured one from the Crystallography Open Database"}, "ground_state": {"method": "r²SCAN", "program": "dft", "energy_above_hull_meV_per_atom": 5}, "notes_on_the_results": {"notes": ["The cell's spins were started in the antiferromagnetic order that was found for CuWO4. No other start was tried, so a lower state may exist, and a real alloy's spins may be disordered. The mixing energy is taken from each end member's own lowest state, which for ZnWO4 has no moments.", "The search for the arrangement kept half of the Cu atoms on the sites of each direction of spin, as a random alloy has them on average.", "The structure is the supercell's average, in ZnWO4's symmetry, and the atoms lie up to 0.11 Å from its sites. A learned potential took the relaxation's first steps, and DFT finished it.", "Another structure of this formula, one from the Materials Project in space group P2, lies 1 meV per atom above the crystal, which counts as a tie, and has nearly the same volume."]}, "run_times": {"this_property": ["r²SCAN single point, 10 runs (12 atoms): from 5 s (48 k-points) to 17 s (90 k-points, spin-polarised, light settings) on 4 vCPUs, summing to 2.1 min.", "r²SCAN single point, 20 runs (spin-polarised): from 7 s (24 atoms, 45 k-points, light settings) to 11 min (96 atoms, 48 k-points) on 16 vCPUs, summing to 16 min.", "r²SCAN relaxation (12 atoms, 72 k-points, 6 steps): 8 s on 4 vCPUs (AMD EPYC 9R45).", "r²SCAN relaxation, 6 runs (spin-polarised): from 16 s (12 atoms, 144 k-points, 8 steps) to 6.7 min (96 atoms, 12 k-points, 5 steps) on 16 vCPUs, summing to 10 min.", "r²SCAN single point with band energies, 3 runs (12 atoms, 72 k-points): from 8 s (bands at 49 k-points) to 22 s (bands at 139 k-points) on 4 vCPUs (Intel Xeon), summing to 44 s.", "r²SCAN single point with band energies, 5 runs (spin-polarised): from 22 s (24 atoms, 144 k-points, bands at 15 k-points) to 14 min (96 atoms, 48 k-points, bands at 120 k-points) on 16 vCPUs, summing to 27 min.", "r²SCAN+SOC single point with band energies (12 atoms, 48 k-points, bands at 14 k-points): 15 s on 4 vCPUs (Intel Xeon Platinum 8488C).", "The learned potential PET-MAD, first guess at the structure, which DFT may not use (12 atoms): 12 s on 4 vCPUs (Intel Xeon).", "The learned potential PET-OMat, relaxations of the shaken end members, with the choice of their supercell (96 atoms): 49 s on 4 vCPUs (AMD EPYC).", "icet and the learned potential PET-OMat, search for a special quasirandom structure, and its relaxation to start DFT from, 2 runs (96 atoms): 43 to 82 s each on 4 vCPUs.", "r²SCAN relaxation, unconverged (96 atoms, 12 k-points, spin-polarised, 6 steps): 14 min on 16 vCPUs (Intel Xeon).", "HSE06 single point with band energies (96 atoms, 4 k-points, bands at 3 k-points, spin-polarised): 11 min on 32 vCPUs (Intel Xeon).", "Together these used 24 vCPU-hours.", "Of these, the runs added for a random alloy's supercell (methods run: r²SCAN, a learned potential, HSE06) used 24 vCPU-hours.", "A calculation may also rest on runs that weren't added for it.", "Its runs, timed or not, include those on its pure end members."]}}